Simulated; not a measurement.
{"material": "AlN with Zn on 8.33% of the cation sites and Ti on 8.33% of the cation sites, as a (0001) film at -3% biaxial strain", "series": ["AlN with 4 X on cation sites and 4 Ti on cation sites, in a cell of 48 formula units, as a film at -3% strain: the element X changes", "AlN with 4 Zn on cation sites and 4 Ti on cation sites, in a cell of 48 formula units, as a film: the strain changes", "AlN with 4 Zn on cation sites and 4 X on cation sites, in a cell of 48 formula units, as a film at -3% strain: the element X changes", "AlN with n Zn on cation sites and n Ti on cation sites, in a cell of 48 formula units, as a film at -3% strain: the number n changes"], "method": "Plane-wave PAW DFT in our DFT code, with static nuclei, in a neutral periodic cell of 48 formula units, Al40Zn4Ti4N48. Structures were searched with the learned potential PET-MAD, which also proposed the steps, and relaxed on r²SCAN+rVV10's forces at the k-point (¼, ¼, ¼). Values in r²SCAN, PBEsol and LDA are each relaxed again in that functional, on its own lattice, and HSE06's are single points on the r²SCAN+rVV10 structures. Energies, gaps and charges are taken on four k-points that include Γ, after a search for lower electronic states, which also tries spin in the main method, and in the others if the gap is narrow. A gap is between the last filled and the first empty level there, a defect's included. The smooth cutoff is centred at 570 eV, or 510 eV in HSE06. The film is a bulk cell with no surfaces, whose plane is held at this strain from the same composition's stress-free wurtzite phase (positive is tensile). Its height is free. The cations are in one fixed quasi-random arrangement. Coordinations are Hoppe's effective ones, with their weighted bond lengths. The layered structure is the wurtzite's own cell, relaxed with each column's mean buckling held at zero, so it needn't be a minimum. Two cells' levels are lined up by the mean electrostatic potential at their N atoms. There is no vibrational, surface or interface energy.", "known_errors": ["The checks against measurements give mean differences, for r²SCAN+rVV10 unless another method is named. Our marks were set beforehand. A value's is in brackets, and changes between compositions or stresses have to be within 50% of their size, with 80% going the right way.", "The lattice constant a, against AlScN and GaScN films: 0.8% off on 13 values (mark 1%); the changes are 31% off; 9 of 9 go the right way. This met our marks.", "The ratio c/a, against AlScN, AlBN, GaScN and ZnMgO films: 0.9% off on 20 values (mark 1.5%); the changes are 33% off; 12 of 12 go the right way. This met our marks.", "The HSE06 gap, against AlScN, AlBN, AlYN and ZnMgO films: 12% off on 13 values (mark 10%); the changes are 39% off; 7 of 8 go the right way. This missed our marks.", "The dopant's share past which rock salt is lower than wurtzite, against where it first appears in films: 33% off on 4 values (mark 25%). This missed our marks. It's 49% against 35 to 40% in AlScN, 37% against 58% in ZnMgO, and 19% against 30% in AlCrN.", "Other dopants weren't checked, nor the effects of vacancies or strain.", "VASP's r²SCAN+rVV10 differs by 1% on 7 energies (of 339 meV per formula unit on average).", "In undoped crystals, on 33 energies (of 350 meV per formula unit on average), the differences from the RPA are 3% for r²SCAN+rVV10, 5% for r²SCAN, 9% for PBEsol, 6% for LDA and 4% for HSE06.", "A doped cell's stress-free phases are searched twice, the second time harder. So a lower form may remain.", "Another quasi-random arrangement of the dopants changed 36 energies between phases by 5% on average, and 27 meV per formula unit at most."], "energy_over_the_wurtzite_phase_meV_per_formula_unit": {"layered hexagonal (held flat)": {"r²SCAN+rVV10": 598.1, "r²SCAN": 597.6, "PBEsol": 556.5, "LDA": 573.8, "HSE06": 592.7, "methods_agree_on_the_sign": "yes"}}, "lowest_of_these": {"r²SCAN+rVV10": "wurtzite", "r²SCAN": "wurtzite", "PBEsol": "wurtzite", "LDA": "wurtzite", "HSE06": "wurtzite"}, "changes": {"from": "AlN with Zn on 8.33% of the cation sites and Ti on 8.33% of the cation sites, as a (0001) film at 0% biaxial strain", "the layered hexagonal (held flat) phase's energy over the wurtzite phase's, in meV per formula unit": {"r²SCAN+rVV10": 242.8, "r²SCAN": 236.3, "PBEsol": 238.2, "LDA": 250.1, "HSE06": 238.9, "methods_agree_on_the_sign": "yes"}, "the wurtzite phase's gap, in eV": {"r²SCAN+rVV10": -0.01, "r²SCAN": -0.01, "PBEsol": -0.02, "LDA": -0.03, "HSE06": -0.02, "methods_agree_on_the_sign": "too close to tell"}, "the wurtzite phase's last filled and first empty levels, in eV": {"HSE06": [-0.12, -0.14]}}, "phases": {"wurtzite": {"search": "PET-MAD relaxed 17 starts, of which 17 kept this phase, and r²SCAN+rVV10 refined 1.", "r²SCAN+rVV10": {"a_A": 3.043, "c_A": 5.087, "c_over_a": 1.672, "mean_u": 0.374, "least_and_most_buckling_of_a_column_A": [0.54, 0.7], "volume_per_cation_site_A3": 20.4, "by_element": {"Al": {"coordination": 4.0, "bond_A": 1.862, "bader_charge_e": 2.5}, "Zn": {"coordination": 4.0, "bond_A": 1.992, "bader_charge_e": 1.1}, "Ti": {"coordination": 4.0, "bond_A": 1.899, "bader_charge_e": 2.03}, "N": {"coordination": 3.9, "bond_A": 1.873, "bader_charge_e": -2.35}}, "mean_stress_in_the_plane_GPa": -14.6}, "r²SCAN": {"a_A": 3.047, "c_A": 5.093}, "PBEsol": {"a_A": 3.05, "c_A": 5.099}, "LDA": {"a_A": 3.026, "c_A": 5.059}, "gap_eV": {"r²SCAN+rVV10": 2.01, "r²SCAN": 2.01, "PBEsol": 1.74, "LDA": 1.71, "HSE06": 2.96}}, "layered hexagonal (held flat)": {"r²SCAN+rVV10": {"a_A": 3.043, "c_A": 4.666, "c_over_a": 1.533, "mean_u": 0.5, "least_and_most_buckling_of_a_column_A": [0.0, 0.0], "volume_per_cation_site_A3": 18.71, "by_element": {"Al": {"coordination": 3.2, "bond_A": 1.763, "bader_charge_e": 2.52}, "Zn": {"coordination": 3.0, "bond_A": 1.845, "bader_charge_e": 1.09}, "Ti": {"coordination": 3.5, "bond_A": 1.831, "bader_charge_e": 2.04}, "N": {"coordination": 3.2, "bond_A": 1.776, "bader_charge_e": -2.36}}, "mean_stress_in_the_plane_GPa": -53.2}, "r²SCAN": {"a_A": 3.047, "c_A": 4.697}, "PBEsol": {"a_A": 3.05, "c_A": 4.652}, "LDA": {"a_A": 3.026, "c_A": 4.595}, "gap_eV": {"r²SCAN+rVV10": 1.61, "r²SCAN": 1.62, "PBEsol": 1.3, "LDA": 1.26, "HSE06": 2.51}, "last_filled_and_first_empty_levels'_shifts_from_the_wurtzite_phase_eV": {"HSE06": [1.02, 0.57]}}}, "r²SCAN+rVV10_structure_of_the_wurtzite_phase": {"cell_A": [[9.13, 0.0, 0.0], [0.0, 10.542, 0.0], [0.0, 0.0, 10.174]], "fractional_positions": {"Al": "0.9984 0.9998 0.9977; 0.1669 0.2481 0.9979; 0.0026 0.1637 0.2507; 0.1650 0.4106 0.2512; 0.0014 0.9994 0.5011; 0.1673 0.2452 0.5023; 0.9999 0.1658 0.7497; 0.1658 0.4141 0.7503; 0.0017 0.5003 0.9949; 0.1643 0.7524 0.9955; 0.0002 0.6681 0.2545; 0.1659 0.9219 0.2504; 0.9993 0.5010 0.5065; 0.1625 0.7558 0.5032; 0.0005 0.6675 0.7496; 0.1657 0.9176 0.7510; 0.3345 0.9994 0.9957; 0.5012 0.2482 0.9986; 0.3331 0.1658 0.2488; 0.4989 0.4094 0.2490; 0.4996 0.2449 0.5015; 0.3347 0.1652 0.7506; 0.3319 0.4975 0.9993; 0.5002 0.7521 0.9913; 0.5002 0.9253 0.2530; 0.5012 0.7564 0.5040; 0.5001 0.9179 0.7498; 0.8320 0.2481 0.9938; 0.6649 0.1635 0.2524; 0.6664 0.9995 0.5005; 0.8337 0.2459 0.5033; 0.6651 0.1660 0.7489; 0.8328 0.4160 0.7508; 0.6653 0.4996 0.9921; 0.8346 0.7523 0.9934; 0.8346 0.9214 0.2536; 0.6683 0.4989 0.5060; 0.8361 0.7525 0.5045; 0.6671 0.6677 0.7485; 0.8340 0.9176 0.7491", "Zn": "0.3322 0.0015 0.5048; 0.5016 0.4132 0.7541; 0.3332 0.6701 0.7552; 0.6675 0.0004 0.0008", "Ti": "0.3309 0.6690 0.2416; 0.3331 0.4982 0.4994; 0.8351 0.4143 0.2492; 0.6685 0.6707 0.2501", "N": "0.9991 0.0008 0.1852; 0.1649 0.2491 0.1849; 0.9995 0.1666 0.4362; 0.1597 0.4147 0.4359; 0.9998 0.0018 0.6860; 0.1660 0.2489 0.6878; 0.0000 0.1670 0.9366; 0.1665 0.4154 0.9374; 0.0031 0.5018 0.1860; 0.1605 0.7526 0.1859; 0.9989 0.6641 0.4380; 0.1569 0.9134 0.4304; 0.0001 0.4992 0.6901; 0.1569 0.7550 0.6844; 0.0003 0.6652 0.9374; 0.1650 0.9174 0.9389; 0.3327 0.9999 0.1848; 0.5017 0.2471 0.1867; 0.3325 0.1779 0.4298; 0.5074 0.4152 0.4343; 0.3316 0.9994 0.6995; 0.4993 0.2404 0.6820; 0.3332 0.1678 0.9386; 0.4980 0.4169 0.9520; 0.3312 0.4952 0.1925; 0.5021 0.7557 0.1839; 0.3329 0.6723 0.4326; 0.5082 0.9135 0.4329; 0.3242 0.4961 0.6772; 0.5089 0.7536 0.6838; 0.3314 0.6647 0.9575; 0.4927 0.9125 0.9330; 0.6690 0.0000 0.1981; 0.8340 0.2479 0.1856; 0.6687 0.1675 0.4372; 0.8348 0.4154 0.4378; 0.6687 0.0000 0.6859; 0.8343 0.2507 0.6872; 0.6665 0.1762 0.9315; 0.8347 0.4175 0.9396; 0.6643 0.4999 0.1856; 0.8372 0.7520 0.1859; 0.6682 0.6654 0.4372; 0.8348 0.9159 0.4388; 0.6763 0.5043 0.6856; 0.8343 0.7499 0.6876; 0.6677 0.6665 0.9382; 0.8429 0.9125 0.9316"}}, "run_times": ["one phase's search with PET-MAD, and its r²SCAN+rVV10 relaxations in our DFT code, 2 runs (96 atoms): 166 to 174 s each on 8 vCPUs (AMD EPYC).", "one phase's r²SCAN+rVV10 relaxations in our DFT code as a clamped film, with starts and steps from PET-MAD (96 atoms): 182 s on 8 vCPUs (Intel Xeon).", "one route's r²SCAN+rVV10 relaxations and elastic bands in our DFT code, with starts and steps from PET-MAD (96 atoms): 642 s on 8 vCPUs (AMD EPYC 9755).", "r²SCAN+rVV10 single points in our DFT code, with a search for lower electronic states and Bader charges (96 atoms): 483 s on 8 vCPUs (AMD EPYC 9755).", "the phases, bands and saddle relaxed again in r²SCAN, in our DFT code, with steps from PET-MAD (96 atoms): 449 s on 8 vCPUs (AMD EPYC 9755).", "r²SCAN single points in our DFT code, with a search for lower electronic states (96 atoms): 195 s on 8 vCPUs (AMD EPYC 9755).", "the phases, bands and saddle relaxed again in PBEsol, in our DFT code, with steps from PET-MAD (96 atoms): 413 s on 8 vCPUs (AMD EPYC 9755).", "PBEsol single points in our DFT code, with a search for lower electronic states (96 atoms): 53 s on 8 vCPUs (AMD EPYC 9755).", "the phases, bands and saddle relaxed again in LDA, in our DFT code, with steps from PET-MAD (96 atoms): 463 s on 8 vCPUs (AMD EPYC 9755).", "LDA single points in our DFT code, with a search for lower electronic states (96 atoms): 48 s on 8 vCPUs (AMD EPYC 9755).", "HSE06 single points in our DFT code, with a search for lower electronic states (96 atoms): 26 s on one H100."]}